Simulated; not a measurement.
{"formula": "TlBiMn2Cl8", "space_group": "P-1", "property": "magnetic ground state among collinear orders", "method": {"name": "r²SCAN+U+rVV10 (U = 1.7 eV on Mn)", "program": "dft", "known_error": "On oxides and halides with a U in our tests, it told rightly whether a magnet has a net moment or is an antiferromagnet in 158 of 184, missed measured ordered moments by 0.3 μB on average, and gave an order to 10 of 11 that really have none. Its competing phases and elements may have used any of our builds. Put on one zero, their energies agreed within 0.13 meV per atom in nine of ten, but about one magnetic run in fifty ended in another state."}, "notes": ["The moments are spins alone, and a site's is that within a sphere whose radius is about 0.4 of its atom's shortest bond.", "A label such as Cl4 counts that element's sites, in the structure's order.", "The values with spin–orbit coupling rest on a further run, with no atom moved and the spins started along c. All the others leave it out.", "In our tests on five chlorides and bromides, the gap in r²SCAN with a U was up to 1.5 eV too narrow.", "With spin–orbit coupling a gap in r²SCAN+U+rVV10 is usually too narrow, so it needn't be nearer the real one than the gap without."], "caution": "Some of these results are doubtful; see the notes after them.", "structure": {"cell": {"a": 6.273, "b": 6.317, "c": 8.729, "alpha": 77.55, "beta": 80.75, "gamma": 82.58}, "sites": [["Tl", "1a", 0, 0, 0], ["Bi", "1b", 0, 0, 0.5], ["Mn", "2i", 0.4745, 0.4556, 0.2202], ["Cl", "2i", 0.1476, 0.688, 0.7425], ["Cl", "2i", 0.2305, 0.7749, 0.2872], ["Cl", "2i", 0.3287, 0.2473, 0.482], ["Cl", "2i", 0.3828, 0.2741, 0.0253]], "relaxed_in": "r²SCAN+U+rVV10 (U = 1.7 eV on Mn)", "starting_structure": "a calculated one from the Alexandria database"}, "values": {"magnetic_order": "antiferromagnetic", "kind_of_order_is_decided_in_this_method": true, "net_moment_μB_per_formula_unit": 0.0, "site_moments_μB": {"Mn": [4.41, -4.41], "Cl4": [0.05, -0.05]}, "with_spin_orbit": {"sizes_of_spin_moments_μB": {"Mn": 4.4}}, "without_it_on_the_same_k_points": {"sizes_of_spin_moments_μB": {"Mn": 4.41}}, "list_of_orders": [{"order": "the ground state's order (spins opposed in none of the Mn–Mn pairs at 3.73 Å, all at 5.10 Å, all at 6.27 Å and all at 6.32 Å)", "energy_meV_per_magnetic_atom": -2.1}, {"order": "spins opposed in none of the Mn–Mn pairs at 3.73 Å, none at 5.10 Å, all at 6.27 Å and none at 6.32 Å", "energy_meV_per_magnetic_atom": -2.1}, {"order": "spins opposed in none of the Mn–Mn pairs at 3.73 Å, none at 5.10 Å, none at 6.27 Å and all at 6.32 Å", "energy_meV_per_magnetic_atom": -2.0}, {"order": "spins opposed in none of the Mn–Mn pairs at 3.73 Å, all at 5.10 Å, none at 6.27 Å and none at 6.32 Å", "energy_meV_per_magnetic_atom": -1.8}, {"order": "spins opposed in all of the Mn–Mn pairs at 3.73 Å, none at 5.10 Å, all at 6.27 Å and none at 6.32 Å", "energy_meV_per_magnetic_atom": -0.3}, {"order": "parallel spins", "energy_meV_per_magnetic_atom": 0}]}, "ground_state": {"method": "r²SCAN+U+rVV10", "program": "dft", "energy_above_hull_meV_per_atom": 83}, "notes_on_the_results": {"notes": ["By their coarse meshes of k-points, the list's energies can be several meV off.", "Spins are parallel out to 3.73 Å, and opposed in all of the Mn–Mn pairs at 5.10 Å and in all at 6.27 Å. The spins form (1 −1 1) layers 1.8 to 1.9 Å apart, two up and two down.", "This is the lowest state found from 16 collinear starts. The list's distances and energies, per Mn, are from rougher runs with fewer k-points, on the structure relaxed from parallel spins. With the full k-points, and relaxed only where that promised a gain, this state lies 2.1 meV per Mn below parallel spins. Relaxing this order promised next to no gain, so its structure is the one to which the parallel start relaxed. The list leaves out further states, from −0.9 up."]}}